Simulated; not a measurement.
{"formula": "CsPdNpTe3", "space_group": "P2_1/m", "property": "Mössbauer parameters", "of": {"nucleus": "237Np"}, "method": {"name": "r²SCAN+rVV10", "program": "dft", "known_error": "In our tests its isomer shifts missed 6 measured ones by 6 mm/s on average, of a range of 92."}, "notes": ["The parameters are for atoms at rest. They are calculated with harder PAW data than usual. Velocities are for the γ ray of 59.54 keV. The coupling is eQVzz, for the ground level's tabulated quadrupole moment Q of +3886 mb (Stone, IAEA, INDC(NDS)-0833, 2021).", "The isomer shift is against NpAl₂, from the density at the nucleus by a straight line that is fitted to the measured shifts of 6 sites. So few sites, of which only one is in a metal, make the known error itself unsure. The one of Np(VI) was missed by 16 mm/s when it was left out of the fit. We haven't compared this nucleus's calculated couplings with measured ones.", "Spin–orbit coupling is left out, which can move the gradients at and beside Np and Te. In our tests it moved some heavy elements' by next to nothing, and Bi's in Bi₂Se₃ by over half.", "The gradients are those of the magnetic state, whose order, uneven filling of the orbitals or slight distortion can give a site a gradient or an asymmetry that the structure's symmetry forbids.", "The remaining notes are on the crystal's structure and ground state.", "A partly filled 5f shell has several states in r²SCAN, and a calculation can end in one that is up to 0.1 eV per atom above the lowest, with another gap and another ranking of the magnetic orders. In our tests, r²SCAN's volumes for metals with moments on uranium, plutonium or americium ran from 6% too small to 15% too large.", "The ground state's moments on neptunium are the spins alone, without the orbital moments that spin–orbit coupling brings. The real moments on neptunium, and their order, may be quite different, and in many such metals they vanish.", "DFT can miss strong correlation in the 5f bands of neptunium, so the real states at the Fermi level may be quite different.", "r²SCAN+rVV10 can give a metal moments that are too large, or that the real one lacks, and can choose the wrong order."], "caution": "The crystal's structure or ground state is in some doubt; see the notes after the results.", "values": {"sites": {"Np": {"isomer_shift_mm_per_s": 11, "quadrupole_coupling_mm_per_s": null}}}, "structure": {"cell": {"a": 10.166, "b": 4.402, "c": 10.667, "beta": 114.11}, "sites": [["Cs", "2e", 0.2219, 0.25, 0.2554], ["Pd", "2e", 0.0883, 0.25, 0.5988], ["Np", "2e", 0.6884, 0.25, 0.1483], ["Te", "2e", 0.1112, 0.25, 0.8672], ["Te", "2e", 0.5212, 0.25, 0.8327], ["Te", "2e", 0.8053, 0.25, 0.4632]], "relaxed_in": "r²SCAN+rVV10", "starting_structure": "a calculated one from the Alexandria database"}, "ground_state": {"method": "r²SCAN+rVV10", "program": "dft", "energy_above_hull_meV_per_atom": 80, "magnetic_order": "antiferromagnetic"}, "notes_on_the_results": {"notes": ["At Np the calculation gives a quadrupole coupling eQVzz of +9.97 mm/s, from Vzz = +5.10 at 61° to its shortest bond (to Te) and η = 0.27 (a coarser mesh of k-points changes it by 1.21 mm/s), with Vzz in 10²¹ V/m².", "No quadrupole coupling is given as a value, since the f shell may be partly filled, and this calculation can't be relied on for which of its orbitals are filled.", "No hyperfine field is given, since at Np it usually comes mostly from the 5f electrons' orbital moment, which needs spin–orbit coupling.", "The remaining notes are on the crystal's structure and ground state.", "Against the structure on which the magnetic orders were first compared, the lowest one's relaxation strains the crystal by up to 1.3% and shifts atoms by up to 0.06 Å."]}, "run_times": {"this_property": ["r²SCAN+rVV10 single point with electric field gradients, 2 runs (24 atoms, spin-polarised, 800 eV cutoff): 17 min (120 k-points) and 42 min (240 k-points) on 32 vCPUs (Intel Xeon)."]}}